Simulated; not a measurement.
{"formula": "KMgFe(PO4)2", "space_group": "P2_1/c", "property": "electric field gradients and quadrupole couplings", "method": {"name": "r²SCAN+U (U = 2.5 eV on Fe)", "program": "dft", "known_error": "In our tests on 74 crystals, none a known magnet or with a U, 83 quadrupole couplings lay typically 10% from the measured ones, but small ones can be far off, and in four salts with nearly degenerate d orbitals Fe's Mössbauer splittings were mostly 1.6 to 3 times too large."}, "notes": ["The gradients are for atoms at rest. Vzz is the tensor's principal value of largest size. A coupling is the size of eQVzz/h, for the isotope's tabulated quadrupole moment Q (Stone, IAEA, INDC(NDS)-0833, 2021). A site's number counts its element's sites in the structure's order.", "The gradients are those of the magnetic state, whose order, uneven filling of the orbitals or slight distortion can give a site a gradient or an asymmetry that the structure's symmetry forbids. Where it makes a site's atoms differ, the largest is given. An NQR line leaves out the hyperfine field of that order, which would split it.", "The remaining notes are on the crystal's structure and ground state.", "In our tests on oxides, the gap in r²SCAN with a U missed measured ones by 0.5 eV on average, and was about as often too wide as too narrow.", "r²SCAN+U can choose the wrong magnetic order, or give one to a crystal that really has none."], "caution": "Some of these results are doubtful; see the notes after them.", "structure": {"cell": {"a": 5.177, "b": 14.526, "c": 9.21, "beta": 104.98}, "sites": [["K", "4e", 0.1717, 0.1784, 0.321], ["Mg", "4e", 0.2414, 0.0487, 0.9667], ["Fe", "4e", 0.2277, 0.6283, 0.8837], ["P", "4e", 0.2566, 0.6728, 0.5371], ["P", "4e", 0.3086, 0.007, 0.6808], ["O", "4e", 0.0597, 0.0491, 0.7243], ["O", "4e", 0.0879, 0.5869, 0.4716], ["O", "4e", 0.1143, 0.7438, 0.9452], ["O", "4e", 0.2272, 0.581, 0.0898], ["O", "4e", 0.2376, 0.6896, 0.6987], ["O", "4e", 0.4166, 0.0781, 0.5875], ["O", "4e", 0.454, 0.166, 0.9701], ["O", "4e", 0.499, 0.0118, 0.1661]], "relaxed_in": "r²SCAN+U (U = 2.5 eV on Fe)", "starting_structure": "a calculated one from the Materials Project"}, "values": {"sites": {"K": {"Vzz_1e21_V_per_m2": -0.89, "asymmetry": 0.85, "isotope": "39K", "quadrupole_coupling_size_MHz": 1.29, "highest_NQR_line_MHz": 0.721}, "Mg": {"Vzz_1e21_V_per_m2": -1.05, "asymmetry": 0.44, "Vzz_axis": "at 52° to its shortest bond (to O)", "isotope": "25Mg", "quadrupole_coupling_size_MHz": 5.07, "highest_NQR_line_MHz": 1.47}, "Fe": {"Vzz_1e21_V_per_m2": 4.05, "asymmetry": 0.45}, "P1": {"Vzz_1e21_V_per_m2": -1.9, "asymmetry": 0.35}, "P2": {"Vzz_1e21_V_per_m2": 1.98, "asymmetry": 0.7}, "O1": {"Vzz_1e21_V_per_m2": 8.77, "asymmetry": 0.43, "isotope": "17O", "quadrupole_coupling_size_MHz": 5.43, "highest_NQR_line_MHz": 1.57}, "O2": {"Vzz_1e21_V_per_m2": 8.96, "asymmetry": 0.23, "isotope": "17O", "quadrupole_coupling_size_MHz": 5.55, "highest_NQR_line_MHz": 1.65}, "O3": {"Vzz_1e21_V_per_m2": 9.41, "asymmetry": 0.51, "isotope": "17O", "quadrupole_coupling_size_MHz": 5.83, "highest_NQR_line_MHz": 1.67}, "O4": {"Vzz_1e21_V_per_m2": 9.2, "asymmetry": 0.03, "isotope": "17O", "quadrupole_coupling_size_MHz": 5.69, "highest_NQR_line_MHz": 1.71}, "O5": {"Vzz_1e21_V_per_m2": 9.25, "asymmetry": 0.16, "isotope": "17O", "quadrupole_coupling_size_MHz": 5.73, "highest_NQR_line_MHz": 1.71}, "O6": {"Vzz_1e21_V_per_m2": 9.51, "asymmetry": 0.53, "isotope": "17O", "quadrupole_coupling_size_MHz": 5.89, "highest_NQR_line_MHz": 1.68}, "O7": {"Vzz_1e21_V_per_m2": 8.87, "asymmetry": 0.23, "isotope": "17O", "quadrupole_coupling_size_MHz": 5.49, "highest_NQR_line_MHz": 1.63}, "O8": {"Vzz_1e21_V_per_m2": 9.3, "asymmetry": 0.37, "isotope": "17O", "quadrupole_coupling_size_MHz": 5.75, "highest_NQR_line_MHz": 1.68}}}, "ground_state": {"method": "r²SCAN+U", "program": "dft", "energy_above_hull_meV_per_atom": 0, "magnetic_order": "antiferromagnetic"}, "notes_on_the_results": {"notes": ["Where the asymmetry is near 1, Vzz's sign and axis say little."]}, "run_times": {"this_property": ["r²SCAN+U single point with electric field gradients (52 atoms, 56 k-points, spin-polarised): 2.9 min on 16 vCPUs (AMD EPYC)."]}}